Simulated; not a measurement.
{"step": "Mo((CH3)3CN)2(N(CH3)2)2* → Mo(CH3C(CH2)(CH3)N)((CH3)3CN)(N(CH3)2)2* + H*", "covered_by": "Cl*, 8 in the cell, or 4.8 a nm²", "face": "tetragonal MoSi₂(112)", "about": "Part of a network of reactions for the thermal atomic layer deposition of MoSi2 on itself. The slab was cut from the crystal at rev-vdW-DF2's lattice (a = 3.215, c = 7.867 Å), and is 8.3 Å thick, with its lowest 57% of atoms held and Si outermost. In rev-vdW-DF2 it had the lowest surface energy of 19 endings of 9 low-index faces that aren't polar, each in its smallest cell, at chemical potentials midway between those of the film's equilibria with its two neighbouring solids. In rev-vdW-DF2's tests of this slab with Cl, CO and an adatom, a finer k-mesh than the energies' moved an energy of adsorption by up to 0.02 eV (1.8%), a wider cell (where the site was the same) by 0.03 eV (2.3%), and more held layers by 0.09 eV (7.4%), where the percentages are of those energies' mean size. Its outer atoms shift off their symmetric places, in patterns that lie within 0.02 eV a cell of one another. The film is taken to be this form of the crystal, though it may grow in another, or be amorphous.", "method": "Plane-wave PAW DFT in our DFT code. rev-vdW-DF2 made the structures and vibrations, from starts that learned potentials proposed, and r²SCAN+rVV10, optB88-vdW and RPBE are single points on those structures. optB88-vdW is close kin to rev-vdW-DF2, so their agreement shows little. RPBE has no dispersion, so it binds large fragments too weakly, to the slab and to each other. A star marks what is adsorbed. Energies are electronic, with no zero-point energy unless they say so. PET-MAD ran with D3 dispersion. The slab is Mo32Si80, with its lowest 64 atoms held, in a cell of 1.65 nm² by 30 Å, with a dipole correction. Its k-mesh is 2×2 shifted for structures and 2×2 shifted for energies, which are extrapolated from a Gaussian smearing of 0.2 eV. Each energy had a search for lower electronic states. rev-vdW-DF2's also tested for a magnet, and the other methods have spin only where it found one. In a bond or a structure the slab's atoms are marked (s) and the layer's (l), and z is from the slab's highest atom under the layer alone. Atoms count as bonded within 1.22 times the sum of their covalent radii plus 0.1 Å, and hollows of different stacking aren't told apart. Wavenumbers are with the slab held still, so by the reduced mass the stretch of a bond to one of its atoms is too low, by up to about half where that atom is much the lighter. The layer is held still too, so the stretch of a heavy atom's bond to one of its light atoms can be several times too low. The layer's copies are spectators, and whatever the equation names is added to them. Every structure has that same count, which stay whole on the slab but are arranged anew, and its energy is taken against the layer alone, as its own search arranged it, which needn't be the lowest way. What is added can squeeze the spectators into the rest of a small cell, which can cost more than on a wide face at this coverage. Only a metal atom that is added, bare or in a complex, may bond to spectators, and not if one of its ligands is their like. Any other bond to one counts as another species, and so as another step. Whether such a layer would form, or last at a process's temperature, isn't tested here. Each reactant and product is at its lowest found, in a cell of its own with the whole layer. But Mo((CH3)3CN)2(N(CH3)2)2* was sought by landing the free molecule, so a lower form may lie behind a barrier. A path may pass through such a form, and the values still count from the given one.", "the_layer_alone_in_rev-vdW-DF2": {"copies_by_their_bonds": {"Cl to 1 Si": 8}}, "search": "The learned potential PET-MAD began 18 scans and 40 guesses with the bonds half made, tried tops in 112 further arrangements of the spectators, and refined the lowest. A further search put DFT's top on the clean face among the spectators. DFT tried only the lowest few paths, and a lower one may exist. Moves between sites, of the spectators too, are taken to be faster than the step.", "known_errors": ["Against 15 barriers of small molecules on Ru, Rh, Ir and NiAl, derived from measurements (three are those of functionals that match molecular beams, one of them RPBE), the mean absolute error was 0.41 eV (46% of the mean size) in rev-vdW-DF2, 0.50 (55%) in r²SCAN+rVV10, 0.35 (39%) in optB88-vdW and 0.16 (18%) in RPBE. On average rev-vdW-DF2 put the 7 from the gas 0.56 eV (77%) too low, the 5 splittings on the surface 0.29 eV (31%) too low and the 3 recombinations 0.28 eV (22%) too high. In rev-vdW-DF2, 29 differences between them of over 0.2 eV (0.87 on average) were 58% off, and 86% had the right sign. So rev-vdW-DF2 missed our pass mark (0.2 eV and 25%, with differences under 50% off and 85% right in sign). RPBE met it. Trends between faces are barely tested. No measured case had a halogen, a precursor or a large ligand, or was on Mo or a silicide.", "In all 26 whole reactions that were checked against tabulated enthalpies (of metal halides, carbonyls and RuO₄), all four methods put the way from the gaseous precursor to the film too far uphill, by a mean 1.6 to 1.9 eV a molecule (47% to 57% of the mean size). Their spread doesn't show this error, and how it's shared among the steps is unknown.", "That check is of clean faces. Among spectators only two values were checked, water's binding among O on Ru and CO's barrier to burning among O on Rh (with 0.44 of a layer, against the measured 0.5), and the mean absolute error was 0.18 eV (20% of the mean size) in rev-vdW-DF2, 0.33 (37%) in r²SCAN+rVV10, 0.18 (21%) in optB88-vdW and 0.27 (30%) in RPBE. These are too few for a pass.", "A lower arrangement may exist. A fragment that is no step's reactant has seldom had such a start.", "Of 161 random states and tops on covered faces, a search twice as long from another seed found one lower by over 0.1 eV for 29 (18%), by 1.12 eV at most, and only a higher one for 25. It found one for 1 of the 2 that had none.", "In 14 random cases with no spin in the narrower cells, VASP's r²SCAN+rVV10 gave the saddles' heights over their two ends within 0.008 eV of this program's on average (1.0% of their mean size), and 0.04 eV at worst."], "outcome": "The top is a saddle that was converged on DFT's forces, with a negative curvature along its mode. DFT relaxations from its two sides gave the structures before and after it. Those could stop at 0.05 eV/Å, so either may be a shelf and no true minimum.", "top_above_the_reactants_eV": {"covered": {"rev-vdW-DF2": 2.05, "r²SCAN+rVV10": 2.42, "optB88-vdW": 2.08, "RPBE": 2.5, "range": "0.45 eV, 20% of their mean size (0.37 eV without RPBE)"}, "clean": {"rev-vdW-DF2": 1.89, "r²SCAN+rVV10": 1.89, "optB88-vdW": 2.03, "RPBE": 1.78}}, "top_above_the_free_molecule_eV": {"covered": {"rev-vdW-DF2": 0.41, "r²SCAN+rVV10": 0.13, "optB88-vdW": 0.21, "RPBE": 5.13, "range": "5.00 eV, 340% of their mean size (0.28 eV without RPBE)", "signs": "agree"}, "clean": {"rev-vdW-DF2": -1.19, "r²SCAN+rVV10": -1.58, "optB88-vdW": -1.22, "RPBE": 1.72}}, "rise_of_the_top_from_the_clean_face_eV": {"rev-vdW-DF2": 1.6, "r²SCAN+rVV10": 1.71, "optB88-vdW": 1.43, "RPBE": 3.41, "range": "1.98 eV, 97% of their mean size (0.28 eV without RPBE)", "signs": "agree"}, "rates": {"about": "By transition-state theory, at kT/h over the highest in free energy of the top and the two sides, with no tunnelling, diffusion or count of equivalent paths. Where two fragments meet, a constant is per site, and is to be multiplied by both coverages. The adsorbate's atoms vibrate harmonically on a rigid slab, with imaginary modes and those under 50 cm⁻¹ raised to that, which understates the entropy of what is loosely bound. They leave out the layer's own vibrations and the entropy of its arrangements. The products apart have no energy here, so no rise to them is counted.", "°C": [200, 300, 400], "forward": {"rev-vdW-DF2_zero_point_change_to_the_top_eV": -0.22, "rev-vdW-DF2_prefactor_over_the_top_at_300_°C_per_s": "4.6e+12", "log10_rate_constant_per_s": {"rev-vdW-DF2": [-6.9, -3.4, -1.0], "r²SCAN+rVV10": [-10.9, -6.7, -3.8], "optB88-vdW": [-7.3, -3.7, -1.2], "RPBE": [-11.8, -7.4, -4.4], "range": [4.9, 4.0, 3.4], "range_without_RPBE": [4.0, 3.3, 2.8]}}, "from_the_gas": {"about": "Of an ideal gas that is trapped at every collision, and then either leaves or takes this step, on 15 sites a nm². It assumes a free way to where the path begins, which may be a ready hole in the layer, so the real chance may be orders of magnitude lower.", "collisions_per_site_and_s_at_10_Pa": [4500.0, 4100.0, 3700.0], "log10_chance_per_collision_if_the_way_in_is_free": {"rev-vdW-DF2": [-15.6, -14.7, -14.1], "r²SCAN+rVV10": [-12.6, -12.3, -12.0], "optB88-vdW": [-13.4, -13.0, -12.6], "RPBE": [-65.8, -56.2, -49.5], "range": [53.2, 43.9, 37.5], "range_without_RPBE": [3.0, 2.4, 2.1]}}}, "in_rev-vdW-DF2": {"apart": {"Mo((CH3)3CN)2(N(CH3)2)2*": "Mo to 1 Mo; N to 1 Si (×2)"}, "along_the_path": {"before": {"eV_against_the_top_on_the_structures_mesh": -1.72, "parting_C2–H4_Å": 1.1, "bonded": "Mo to 1 Mo and 1 Si; N to 1 Si (×2)"}, "top": {"eV_against_the_top_on_the_structures_mesh": 0.0, "parting_C2–H4_Å": 1.64, "bonded": "Mo to 1 Mo and 1 Si; C to 1 Mo; H to 1 Mo; N to 1 Si (×2)"}, "after": {"eV_against_the_top_on_the_structures_mesh": -0.94, "parting_C2–H4_Å": 2.95, "bonded": "Mo to 1 Mo and 1 Si; C to 1 Mo and 1 Si; H to 1 Mo; H to 1 Mo and 1 Si; N to 1 Si (×2)"}}, "at_the_top": {"bonds_to_the_slab_Å": {"Mo1–Si(s)": [3.0], "Mo1–Mo(s)": [3.39], "C2–Mo(s)": [2.64], "H4–Mo(s)": [1.74], "N15–Si(s)": [1.76], "N43–Si(s)": [1.86]}, "own_bonds_Å": {"C2–C6": 1.54, "C6–C7": 1.53, "C6–C11": 1.54, "Mo1–N15": 1.99, "C6–N15": 1.49, "C16–C20": 1.53, "C20–C21": 1.54, "C20–C25": 1.54, "Mo1–N29": 1.74, "C20–N29": 1.47, "Mo1–N34": 1.92, "C30–N34": 1.45, "N34–C35": 1.45, "Mo1–N43": 2.35, "C39–N43": 1.49, "N43–C44": 1.49}, "bader_charge_e": -0.67, "bader_charges_e": {"Mo1": 1.92, "C2": -0.22, "C6": 0.35, "C7": 0.02, "C11": 0.01, "N15": -1.49, "C16": 0.03, "C20": 0.35, "C21": 0.03, "C25": 0.03, "N29": -0.93, "C30": 0.35, "N34": -1.02, "C35": 0.31, "C39": 0.29, "N43": -1.35, "C44": 0.27}, "work_function_eV": {"the_layer_alone": 5.84, "with_it": 3.94}, "wavenumbers_cm-1": "870i 59 68 75 83 86 94 103 108 126 138 153 159 171 177 179 195 204 217 224 239 249 256 261 265 271 275 280 292 318 320 326 333 346 350 353 366 376 387 427 447 454 486 497 517 525 543 563 576 683 736 790 814 874 889 898 908 917 933 939 951 987 992 1008 1011 1026 1043 1062 1066 1087 1093 1105 1108 1133 1143 1148 1153 1180 1182 1187 1192 1226 1232 1337 1341 1347 1360 1375 1377 1377 1380 1392 1399 1406 1414 1417 1419 1420 1422 1425 1428 1432 1436 1438 1441 1446 1448 1449 1452 1458 1474 1846 2769 2891 2911 2913 2935 2943 2945 2952 2953 2964 2971 2986 2990 3011 3014 3019 3022 3024 3028 3034 3035 3042 3048 3052 3063 3067 3070 3076 3079", "to_the_nearest_spectators_Å": ["H3–Cl(l) 2.26", "H37–Cl(l) 2.45", "H18–Cl(l) 2.56"], "structure_Å": "Mo1 0.00 0.00 2.09; C2 2.35 3.57 1.31; H3 2.99 4.37 1.70; H4 3.70 2.98 0.58; H5 1.34 4.04 1.25; C6 2.19 2.39 2.29; C7 1.47 2.94 3.52; H8 1.43 2.15 4.29; H9 2.02 3.79 3.93; H10 0.45 3.26 3.27; C11 3.54 1.81 2.76; H12 4.10 1.31 1.95; H13 4.18 2.62 3.16; H14 3.36 1.08 3.55; N15 1.40 1.33 1.61; C16 -2.41 2.52 4.10; H17 -2.95 2.46 3.15; H18 -1.65 3.31 4.03; H19 -3.14 2.80 4.88; C20 -1.78 1.18 4.48; C21 -2.88 0.18 4.87; H22 -2.46 -0.81 5.12; H23 -3.62 0.06 4.07; H24 -3.39 0.57 5.76; C25 -0.86 1.38 5.70; H26 -0.09 2.13 5.51; H27 -0.39 0.44 6.02; H28 -1.48 1.74 6.53; N29 -1.00 0.67 3.34; C30 0.90 -1.54 4.58; H31 1.15 -2.61 4.66; H32 -0.14 -1.39 4.88; H33 1.56 -0.99 5.27; N34 1.12 -1.09 3.22; C35 2.44 -1.45 2.74; H36 2.63 -1.09 1.72; H37 2.56 -2.54 2.74; H38 3.21 -1.04 3.41; C39 -0.87 -3.16 2.37; H40 -0.99 -3.11 3.46; H41 -1.46 -4.01 2.00; H42 0.19 -3.33 2.13; N43 -1.35 -1.89 1.75; C44 -2.77 -1.72 2.18; H45 -3.16 -0.76 1.84; H46 -3.39 -2.53 1.76; H47 -2.82 -1.78 3.27; Mo(s) 0.07 -0.22 -1.29; Si(s) 1.79 1.04 -0.08; Mo(s) 3.28 3.06 -1.11; Si(s) -1.33 -2.07 -0.10; Cl(l) 5.15 4.88 2.06; Cl(l) 3.41 -4.84 2.63; Cl(l) -1.29 4.90 2.06"}}, "notes": ["Mo((CH3)3CN)2(N(CH3)2)2* is bound differently on the clean face (Mo to 1 Mo and 2 Si; N to 1 Si (×2)), so the two faces' values are of unlike states.", "In RPBE the reactant lies above the free molecule at this structure, so barriers and rates from that state mean little there."], "doubts": ["Some of these results are doubtful; see the notes after them."], "notes_on_the_results": {"doubts": ["Mo((CH3)3CN)2(N(CH3)2)2*, with the layer, moves an atom of the slab by about 0.93 Å, so it doesn't simply lie on the face as that was cut.", "The top, with the layer, moves an atom of the slab by about 1.33 Å, so it doesn't simply lie on the face as that was cut."]}, "run_times": ["a search for a fragment's layers with the learned potential PET-MAD (136 atoms): 4,446 s on 16 vCPUs (AMD EPYC).", "anneals by molecular dynamics, and relaxations with a learned potential, and not DFT (120 atoms): 93 s on one shared H100.", "relaxations with a learned potential, and not DFT (120 atoms): 1 s on one shared H100.", "rev-vdW-DF2 relaxation of a slab in our DFT code, 5 runs (120 atoms): 126 to 366 s each on 16 vCPUs (Intel Xeon).", "rev-vdW-DF2 single point on a slab in our DFT code, with a search for lower electronic states, 4 runs (120 to 167 atoms): 68 to 622 s each on 16 vCPUs (AMD EPYC, Intel Xeon).", "a search for a fragment's poses with the learned potential PET-MAD (159 atoms): 3,012 s on 16 vCPUs (AMD EPYC).", "a search for a step's saddles with the learned potential PET-MAD, 3 runs (159 to 167 atoms): 2,157 to 4,748 s each on 16 vCPUs (Intel Xeon).", "a search for a fragment's poses among spectators with the learned potential PET-MAD (167 atoms): 3,442 s on 16 vCPUs (Intel Xeon).", "rev-vdW-DF2 search for a saddle and its ends in our DFT code, with the learned potential PET-MAD choosing the steps, 2 runs (167 atoms): 2,302 to 3,826 s each on 16 vCPUs (Intel Xeon).", "r²SCAN+rVV10 single point on a slab in our DFT code, with a search for lower electronic states, 2 runs (120 to 167 atoms): 119 to 135 s each on 16 vCPUs (AMD EPYC).", "optB88-vdW single point on a slab in our DFT code, with a search for lower electronic states, 2 runs (120 to 167 atoms): 95 to 144 s each on 16 vCPUs (Intel Xeon).", "RPBE single point on a slab in our DFT code, with a search for lower electronic states, 2 runs (120 to 167 atoms): 36 to 46 s each on 16 vCPUs (AMD EPYC, Intel Xeon).", "rev-vdW-DF2 force constants of an adsorbate by finite differences in our DFT code, 8 runs (167 atoms): 916 to 4,346 s each on 16 vCPUs (AMD EPYC, Intel Xeon)."]}